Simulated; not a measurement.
{"formula": "K2Re3Se6", "space_group": "C2/c", "property": "electric field gradients and quadrupole couplings", "method": {"name": "r²SCAN", "program": "dft", "known_error": "In our tests on 74 crystals, 83 quadrupole couplings of various elements lay typically 10% from the measured ones, and within 25% four times in five, though small ones can be far off."}, "notes": ["The gradients are for atoms at rest. Vzz is the tensor's principal value of largest size. A coupling is the size of eQVzz/h, for the isotope's tabulated quadrupole moment Q (Stone, IAEA, INDC(NDS)-0833, 2021). A site's number counts its element's sites in the structure's order. The gradients are calculated with harder PAW data than usual, which can change the gradients at elements other than Re by about a tenth.", "Spin–orbit coupling is left out, which can move the gradients at and beside Re. In our tests it moved some heavy elements' by next to nothing, and Bi's in Bi₂Se₃ by over half.", "The remaining notes are on the crystal's structure and ground state.", "The gap in r²SCAN is typically 20 to 30% too narrow, by our tests."], "caution": "Some of these results are doubtful; see the notes after them.", "values": {"sites": {"K1": {"Vzz_1e21_V_per_m2": 2.84, "asymmetry": 0.87, "isotope": "39K", "quadrupole_coupling_size_MHz": 4.14, "highest_NQR_line_MHz": 2.31}, "K2": {"Vzz_1e21_V_per_m2": 1.37, "asymmetry": 0.07, "isotope": "39K", "quadrupole_coupling_size_MHz": 2.0, "highest_NQR_line_MHz": 1.0}, "K3": {"Vzz_1e21_V_per_m2": -1.65, "asymmetry": 0.57, "isotope": "39K", "quadrupole_coupling_size_MHz": 2.4, "highest_NQR_line_MHz": 1.26}, "Re1": {"Vzz_1e21_V_per_m2": 9.51, "asymmetry": 0.71, "Vzz_axis": "towards a neighbouring Se", "isotope": "187Re", "quadrupole_coupling_size_MHz": 446, "highest_NQR_line_MHz": 124}, "Re2": {"Vzz_1e21_V_per_m2": 7.78, "asymmetry": 0.9, "Vzz_axis": "towards a neighbouring Se", "isotope": "187Re", "quadrupole_coupling_size_MHz": 365, "highest_NQR_line_MHz": 98.2}, "Re3": {"Vzz_1e21_V_per_m2": -7.49, "asymmetry": 0.87, "Vzz_axis": "towards a neighbouring Se", "isotope": "187Re", "quadrupole_coupling_size_MHz": 351, "highest_NQR_line_MHz": 94.9}, "Se1": {"Vzz_1e21_V_per_m2": 51.8, "asymmetry": 0.67}, "Se2": {"Vzz_1e21_V_per_m2": 8.45, "asymmetry": 0.23}, "Se3": {"Vzz_1e21_V_per_m2": -26.6, "asymmetry": 0.93}, "Se4": {"Vzz_1e21_V_per_m2": 4.68, "asymmetry": 0.85}, "Se5": {"Vzz_1e21_V_per_m2": -5.86, "asymmetry": 0.79}, "Se6": {"Vzz_1e21_V_per_m2": 6.64, "asymmetry": 0.15}}}, "structure": {"cell": {"a": 17.308, "b": 10.154, "c": 12.399, "beta": 91.59}, "sites": [["K", "4e", 0, 0.1081, 0.25], ["K", "4e", 0, 0.7192, 0.25], ["K", "8f", 0.1136, 0.2599, 0.0165], ["Re", "8f", 0.1598, 0.344, 0.4743], ["Re", "8f", 0.2085, 0.1779, 0.6245], ["Re", "8f", 0.2097, 0.1102, 0.418], ["Se", "8f", 0.032, 0.4655, 0.4187], ["Se", "8f", 0.0829, 0.1354, 0.5175], ["Se", "8f", 0.1475, 0.0847, 0.8026], ["Se", "8f", 0.1622, 0.4077, 0.6703], ["Se", "8f", 0.1647, 0.2773, 0.2781], ["Se", "8f", 0.243, 0.4564, 0.9328]], "relaxed_in": "r²SCAN", "starting_structure": "a calculated one from the Materials Project"}, "ground_state": {"method": "r²SCAN", "program": "dft", "energy_above_hull_meV_per_atom": 0, "magnetic_order": "none"}, "notes_on_the_results": {"notes": ["By Löwdin's projections, Re1's d orbitals hold 5.88 electrons, and dxy + dx²−y² − (dxz + dyz)/2 − dz² is +0.02, with z along the axis of Vzz; Re2's d orbitals hold 5.85 electrons, and dxy + dx²−y² − (dxz + dyz)/2 − dz² is +0.03, with z along the axis of Vzz; Re3's d orbitals hold 5.86 electrons, and dxy + dx²−y² − (dxz + dyz)/2 − dz² is 0.00, with z along the axis of Vzz. These counts move charge from anions to cations, so they compare only between sites with like neighbours, and to about 0.03 electron. A positive imbalance makes Vzz more positive, but uneven p orbitals, which aren't counted, often outweigh it.", "Where the asymmetry is near 1, Vzz's sign and axis say little."]}, "run_times": {"this_property": ["r²SCAN single point with electric field gradients (44 atoms, 36 k-points, 800 eV cutoff): 4.4 min on 16 vCPUs (Intel Xeon).", "r²SCAN single point (44 atoms, 36 k-points): 96 s on 16 vCPUs (Intel Xeon).", "Together these used 96 vCPU-minutes."]}}